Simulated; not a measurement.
{"step": "Mo(N(CH3)2)4* → Mo(CH3NCH2)(N(CH3)2)3* + H*", "covered_by": "Al*, 9 in the cell, or 5.4 a nm²", "face": "Mo(321)", "about": "Part of a network of reactions for the thermal atomic layer deposition of Mo on itself. The slab was cut from the crystal at rev-vdW-DF2's lattice (a = 3.149 Å), and is 8.2 Å thick, with its lowest 45% of atoms held. It has narrow (110) terraces, between close-packed steps. In rev-vdW-DF2's tests of this slab with Cl, CO and an adatom, a finer k-mesh than the energies' moved an energy of adsorption by up to 0.02 eV (0.9%), a wider cell (where the site was the same) by 0.010 eV (0.5%), and more held layers by 0.007 eV (0.4%), where the percentages are of those energies' mean size.", "method": "Plane-wave PAW DFT in our DFT code. rev-vdW-DF2 made the structures and vibrations, from starts that learned potentials proposed, and r²SCAN+rVV10, optB88-vdW and RPBE are single points on those structures. optB88-vdW is close kin to rev-vdW-DF2, so their agreement shows little. RPBE has no dispersion, so it binds large fragments too weakly, to the slab and to each other. A star marks what is adsorbed. Energies are electronic, with no zero-point energy unless they say so. PET-MAD ran with D3 dispersion. The slab is Mo99, with its lowest 45 atoms held, in a cell of 1.67 nm² by 27.5 Å, with a dipole correction. Its k-mesh is 2×2 shifted for structures and 2×2 shifted for energies, which are extrapolated from a Gaussian smearing of 0.2 eV. Each energy had a search for lower electronic states. rev-vdW-DF2's also tested for a magnet, and the other methods have spin only where it found one. In a bond or a structure the slab's atoms are marked (s) and the layer's (l), and z is from the slab's highest atom under the layer alone. Atoms count as bonded within 1.22 times the sum of their covalent radii plus 0.1 Å, and hollows of different stacking aren't told apart. Wavenumbers are with the slab held still, so by the reduced mass the stretch of a bond to one of its atoms is too low, by up to about half where that atom is much the lighter. The layer is held still too, so the stretch of a heavy atom's bond to one of its light atoms can be several times too low. The layer serves as the surface. Its atoms stay near their places in the lowest arrangement found in which all touch the slab, and none of the slab's moves by over about 1.8 Å. Each energy is taken against that layer alone. Whatever the equation names is added to the whole layer. Whether such a layer would form, or last at a process's temperature, isn't tested here. Each reactant and product is at its lowest found, in a cell of its own with the whole layer.", "the_layer_alone_in_rev-vdW-DF2": {"copies_by_their_bonds": {"Al to 6 Mo": 9}, "contacts_of_bonding_length_between_copies": {"Al–Al": 9}}, "search": "The learned potential PET-MAD began 18 scans and 40 guesses with the bonds half made, and refined the lowest. DFT tried 2 of its lowest paths, and a lower one may exist. Moves between sites are taken to be faster than the step.", "known_errors": ["Against 15 barriers of small molecules on Ru, Rh, Ir and NiAl, derived from measurements (three are those of functionals that match molecular beams, one of them RPBE), the mean absolute error was 0.41 eV (46% of the mean size) in rev-vdW-DF2, 0.50 (55%) in r²SCAN+rVV10, 0.35 (39%) in optB88-vdW and 0.16 (18%) in RPBE. On average rev-vdW-DF2 put the 7 from the gas 0.56 eV (77%) too low, the 5 splittings on the surface 0.29 eV (31%) too low and the 3 recombinations 0.28 eV (22%) too high. In rev-vdW-DF2, 29 differences between them of over 0.2 eV (0.87 on average) were 58% off, and 86% had the right sign. So rev-vdW-DF2 missed our pass mark (0.2 eV and 25%, with differences under 50% off and 85% right in sign). RPBE met it. Trends between faces are barely tested. No measured case had a halogen, a precursor or a large ligand, or was on Mo or a silicide.", "In all 26 whole reactions that were checked against tabulated enthalpies (of metal halides, carbonyls and RuO₄), all four methods put the way from the gaseous precursor to the film too far uphill, by a mean 1.6 to 1.9 eV a molecule (47% to 57% of the mean size). Their spread doesn't show this error, and how it's shared among the steps is unknown.", "That check is of clean faces. Among spectators only two values were checked, water's binding among O on Ru and CO's barrier to burning among O on Rh (with 0.44 of a layer, against the measured 0.5), and the mean absolute error was 0.18 eV (20% of the mean size) in rev-vdW-DF2, 0.33 (37%) in r²SCAN+rVV10, 0.18 (21%) in optB88-vdW and 0.27 (30%) in RPBE. These are too few for a pass.", "A lower arrangement may exist. A fragment that is no step's reactant has seldom had such a start.", "Of 161 random states and tops on covered faces, a search twice as long from another seed found one lower by over 0.1 eV for 29 (18%), by 1.12 eV at most, and only a higher one for 25. It found one for 1 of the 2 that had none.", "In 14 random cases with no spin in the narrower cells, VASP's r²SCAN+rVV10 gave the saddles' heights over their two ends within 0.008 eV of this program's on average (1.0% of their mean size), and 0.04 eV at worst."], "outcome": "The top is a saddle that was converged on DFT's forces, with a negative curvature along its mode. DFT relaxations from its two sides gave the structures before and after it. Those could stop at 0.05 eV/Å, so either may be a shelf and no true minimum.", "top_above_the_reactants_eV": {"covered": {"rev-vdW-DF2": 0.21, "r²SCAN+rVV10": 0.22, "optB88-vdW": 0.27, "RPBE": 0.26, "range": "0.06 eV, 25% of their mean size (0.06 eV without RPBE)"}, "clean": {"rev-vdW-DF2": 0.48, "r²SCAN+rVV10": 0.54, "optB88-vdW": 0.52, "RPBE": 0.57}}, "top_above_the_free_molecule_eV": {"covered": {"rev-vdW-DF2": -2.55, "r²SCAN+rVV10": -2.81, "optB88-vdW": -2.48, "RPBE": 0.64, "range": "3.45 eV, 163% of their mean size (0.33 eV without RPBE)", "signs": "differ, but only by RPBE's"}, "clean": {"rev-vdW-DF2": -3.83, "r²SCAN+rVV10": -4.27, "optB88-vdW": -3.74, "RPBE": -0.37}}, "rise_of_the_top_from_the_clean_face_eV": {"rev-vdW-DF2": 1.28, "r²SCAN+rVV10": 1.46, "optB88-vdW": 1.26, "RPBE": 1.01, "range": "0.45 eV, 36% of their mean size (0.20 eV without RPBE)", "signs": "agree"}, "rates": {"about": "By transition-state theory, at kT/h over the highest in free energy of the top and the two sides, with no tunnelling, diffusion or count of equivalent paths. Where two fragments meet, a constant is per site, and is to be multiplied by both coverages. The adsorbate's atoms vibrate harmonically on a rigid slab, with imaginary modes and those under 50 cm⁻¹ raised to that, which understates the entropy of what is loosely bound. They leave out the layer's own vibrations and the entropy of its arrangements. The products apart have no energy here, so no rise to them is counted.", "°C": [200, 300, 400], "forward": {"rev-vdW-DF2_zero_point_change_to_the_top_eV": -0.15, "rev-vdW-DF2_prefactor_over_the_top_at_300_°C_per_s": "5.3e+12", "log10_rate_constant_per_s": {"rev-vdW-DF2": [12.0, 12.2, 12.3], "r²SCAN+rVV10": [11.9, 12.1, 12.2], "optB88-vdW": [11.4, 11.7, 11.9], "RPBE": [11.5, 11.8, 12.0], "range": [0.6, 0.5, 0.4], "range_without_RPBE": [0.6, 0.5, 0.4]}}, "from_the_gas": {"about": "Of an ideal gas that is trapped at every collision, and then either leaves or takes this step, on 15 sites a nm².", "collisions_per_site_and_s_at_10_Pa": [4900.0, 4400.0, 4100.0], "log10_chance_per_collision": {"rev-vdW-DF2": [0.0, 0.0, 0.0], "r²SCAN+rVV10": [0.0, 0.0, 0.0], "optB88-vdW": [0.0, 0.0, 0.0], "RPBE": [-15.9, -14.8, -14.0], "range": [15.9, 14.8, 14.0], "range_without_RPBE": [0.0, 0.0, 0.0]}}}, "in_rev-vdW-DF2": {"apart": {"Mo(N(CH3)2)4*": "Mo to 2 Al and 2 Mo; N to 1 Mo (×2); N to 1 Al; C to 1 Mo; H to 1 Mo (×2)"}, "along_the_path": {"before": {"eV_against_the_top_on_the_structures_mesh": -0.21, "parting_C34–H35_Å": 1.14, "bonded": "Mo to 2 Al and 2 Mo; N to 1 Mo (×2); N to 1 Al; C to 1 Mo; H to 1 Mo (×2)"}, "top": {"eV_against_the_top_on_the_structures_mesh": 0.0, "parting_C34–H35_Å": 1.51, "bonded": "Mo to 2 Al and 2 Mo; N to 1 Mo (×2); N to 1 Al; C to 1 Mo; H to 2 Mo"}, "after": {"eV_against_the_top_on_the_structures_mesh": -1.39, "parting_C34–H35_Å": 2.78, "bonded": "Mo to 2 Al and 2 Mo; N to 1 Mo (×2); N to 1 Al; C to 2 Mo; H to 3 Mo; H to 1 Mo"}}, "at_the_top": {"bonds_to_the_slab_Å": {"Mo1–Al(l)": [2.5, 2.96], "Mo1–Mo(s)": [2.77, 2.99], "N6–Mo(s)": [2.21], "N15–Al(l)": [1.95], "N33–Mo(s)": [2.45], "C34–Mo(s)": [2.33], "H35–Mo(s)": [1.84, 2.02]}, "own_bonds_Å": {"Mo1–N6": 2.26, "C2–N6": 1.47, "N6–C7": 1.48, "Mo1–N15": 2.37, "C11–N15": 1.48, "N15–C16": 1.47, "Mo1–N24": 1.98, "C20–N24": 1.45, "Mo1–C25": 2.69, "N24–C25": 1.46, "Mo1–N33": 2.13, "C29–N33": 1.48, "N33–C34": 1.42}, "bader_charge_e": -1.79, "bader_charges_e": {"Mo1": 0.68, "C2": 0.29, "N6": -1.08, "C7": 0.3, "C11": 0.3, "N15": -1.3, "C16": 0.31, "C20": 0.34, "N24": -1.03, "C25": 0.31, "C29": 0.29, "N33": -1.1, "C34": 0.14}, "work_function_eV": {"the_layer_alone": 4.58, "with_it": 3.55}, "wavenumbers_cm-1": "790i 63 73 81 97 120 126 144 150 160 165 175 184 191 199 212 217 223 241 252 261 265 279 296 300 313 326 331 347 361 363 384 412 427 477 509 510 522 538 564 749 888 897 906 930 987 993 1012 1027 1042 1060 1065 1072 1089 1091 1093 1111 1114 1125 1147 1154 1180 1194 1207 1216 1364 1366 1377 1381 1383 1385 1387 1402 1405 1408 1411 1413 1425 1428 1432 1434 1439 1444 1445 1450 1453 1458 1460 2691 2835 2837 2840 2844 2871 2874 2881 2886 2888 2892 2902 2905 2914 2936 2940 2945 2971 2991 3033 3045 3046 3064", "structure_Å": "Mo1 0.00 0.00 2.57; C2 2.84 -1.55 2.84; H3 2.34 -2.39 2.36; H4 3.90 -1.57 2.54; H5 2.81 -1.68 3.95; N6 2.24 -0.27 2.45; C7 3.05 0.73 3.17; H8 4.09 0.73 2.80; H9 2.64 1.74 3.06; H10 3.09 0.49 4.25; C11 -2.66 1.81 3.33; H12 -2.26 2.54 2.61; H13 -2.28 2.05 4.34; H14 -3.77 1.93 3.34; N15 -2.30 0.42 2.95; C16 -2.93 -0.43 3.98; H17 -2.62 -1.48 3.89; H18 -4.04 -0.39 3.91; H19 -2.65 -0.08 4.98; C20 0.31 2.99 3.88; H21 -0.36 3.36 4.68; H22 0.01 3.47 2.93; H23 1.33 3.35 4.12; N24 0.27 1.55 3.77; C25 0.37 0.91 5.08; H26 0.28 -0.19 4.99; H27 -0.44 1.24 5.76; H28 1.34 1.11 5.57; C29 0.12 -2.75 3.59; H30 0.86 -2.09 4.06; H31 0.65 -3.64 3.20; H32 -0.59 -3.08 4.36; N33 -0.61 -2.04 2.51; C34 -1.72 -2.84 2.15; H35 -1.51 -3.72 0.94; H36 -2.72 -2.35 2.25; H37 -1.76 -3.79 2.71; Mo(s) -0.34 -1.35 0.18; Mo(s) 1.92 0.05 0.29; Al(l) -2.51 0.23 1.02; Al(l) -0.22 1.74 0.79; Mo(s) -2.75 -2.67 0.07; Mo(s) -0.68 -4.40 -0.77"}}, "notes": ["In RPBE the reactant lies above the free molecule at this structure, so barriers and rates from that state mean little there."], "doubts": ["Some of these results are doubtful; see the notes after them."], "notes_on_the_results": {"doubts": ["In rev-vdW-DF2 1 of 4 starts of Mo(N(CH3)2)4* on the clean face didn't stay as they were. The lowest of those became Mo(N(CH3)2)2* + 2 N(CH3)2*, 1.67 eV below the given state, which may be short-lived."]}, "run_times": ["a search for a fragment's layers with the learned potential PET-MAD (135 atoms): 2,510 s on 16 vCPUs (Intel Xeon).", "anneals by molecular dynamics, and relaxations with a learned potential, and not DFT (108 atoms): 92 s on one shared H100.", "relaxations with a learned potential, and not DFT (108 atoms): 2 s on one shared H100.", "rev-vdW-DF2 relaxation of a slab in our DFT code, 2 runs (108 atoms): 187 to 347 s each on 16 vCPUs (Intel Xeon).", "rev-vdW-DF2 single point on a slab in our DFT code, with a search for lower electronic states, 4 runs (108 to 145 atoms): 54 to 1,024 s each on 16 vCPUs (AMD EPYC, Intel Xeon).", "a search for a fragment's poses with the learned potential PET-MAD (145 atoms): 2,141 s on 16 vCPUs (Intel Xeon).", "a search for a step's saddles with the learned potential PET-MAD (145 atoms): 1,538 s on 16 vCPUs (Intel Xeon).", "rev-vdW-DF2 search for a saddle and its ends in our DFT code, with the learned potential PET-MAD choosing the steps (145 atoms): 1,952 s on 16 vCPUs (AMD EPYC).", "r²SCAN+rVV10 single point on a slab in our DFT code, with a search for lower electronic states, 2 runs (108 to 145 atoms): 476 to 547 s each on 16 vCPUs (AMD EPYC, Intel Xeon).", "optB88-vdW single point on a slab in our DFT code, with a search for lower electronic states, 2 runs (108 to 145 atoms): 81 to 101 s each on 16 vCPUs (AMD EPYC).", "RPBE single point on a slab in our DFT code, with a search for lower electronic states, 2 runs (108 to 145 atoms): 60 to 67 s each on 16 vCPUs (AMD EPYC, Intel Xeon).", "rev-vdW-DF2 force constants of an adsorbate by finite differences in our DFT code, 7 runs (145 atoms): 1,167 to 4,512 s each on 16 vCPUs (AMD EPYC, Intel Xeon)."]}